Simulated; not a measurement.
{"formula": "Ni4Cu7Zn", "space_group": "P-1", "property": "electric field gradients and quadrupole couplings", "method": {"name": "r²SCAN", "program": "our DFT code", "known_error": "In our tests on 74 crystals, 83 quadrupole couplings of various elements lay typically 10% from the measured ones, and within 25% four times in five, though small ones can be far off."}, "notes": ["The gradients are for atoms at rest. Vzz is the tensor's principal value of largest size. A coupling is the size of eQVzz/h, for the isotope's tabulated quadrupole moment Q (Stone, IAEA, INDC(NDS)-0833, 2021). A site's number counts its element's sites in the structure's order."], "caution": "Some of these results are doubtful; see the notes after them.", "values": {"sites": {"Ni1": {"Vzz_1e21_V_per_m2": -0.72, "asymmetry": 0.73, "isotope": "61Ni", "quadrupole_coupling_size_MHz": 2.84, "highest_NQR_line_MHz": 1.54}, "Ni2": {"Vzz_1e21_V_per_m2": -0.88, "asymmetry": 0.7, "isotope": "61Ni", "quadrupole_coupling_size_MHz": 3.44, "highest_NQR_line_MHz": 1.86}, "Cu1": {"Vzz_1e21_V_per_m2": 2.24, "asymmetry": 0.73, "Vzz_axis": "at 67° to its shortest bond (to Cu)", "isotope": "63Cu", "quadrupole_coupling_size_MHz": 11.9, "highest_NQR_line_MHz": 6.45}, "Cu2": {"Vzz_1e21_V_per_m2": 1.01, "asymmetry": 0.98, "isotope": "63Cu", "quadrupole_coupling_size_MHz": 5.38, "highest_NQR_line_MHz": 3.09}, "Cu3": {"Vzz_1e21_V_per_m2": 1.3, "asymmetry": 0.56, "Vzz_axis": "at 13° to its shortest bond (to Cu)", "isotope": "63Cu", "quadrupole_coupling_size_MHz": 6.91, "highest_NQR_line_MHz": 3.63}, "Cu4": {"Vzz_1e21_V_per_m2": -1.45, "asymmetry": 0.63, "Vzz_axis": "at 81° to its shortest bond (to Cu)", "isotope": "63Cu", "quadrupole_coupling_size_MHz": 7.69, "highest_NQR_line_MHz": 4.1}, "Zn": {"Vzz_1e21_V_per_m2": -2.16, "asymmetry": 0.2, "isotope": "67Zn", "quadrupole_coupling_size_MHz": 6.38, "highest_NQR_line_MHz": 1.9}}}, "structure": {"cell": {"a": 4.335, "b": 5.029, "c": 6.63, "alpha": 100.29, "beta": 109.27, "gamma": 90.16}, "sites": [["Ni", "2i", 0.163, 0.9138, 0.665], ["Ni", "2i", 0.335, 0.3325, 0.3329], ["Cu", "1a", 0, 0, 0], ["Cu", "2i", 0.1681, 0.4158, 0.6636], ["Cu", "2i", 0.3348, 0.8362, 0.3368], ["Cu", "2i", 0.4992, 0.2464, 0.0006], ["Zn", "1c", 0, 0.5, 0]], "relaxed_in": "r²SCAN", "starting_structure": "a calculated one from the Alexandria database"}, "ground_state": {"method": "r²SCAN", "program": "our DFT code", "energy_above_hull_meV_per_atom": 45, "magnetic_order": "none"}, "notes_on_the_results": {"notes": ["By Löwdin's projections, Cu1's d orbitals hold 9.79 electrons, and dxy + dx²−y² − (dxz + dyz)/2 − dz² is −0.01, with z along the axis of Vzz; Cu3's d orbitals hold 9.77 electrons, and dxy + dx²−y² − (dxz + dyz)/2 − dz² is 0.00, with z along the axis of Vzz; Cu4's d orbitals hold 9.79 electrons, and dxy + dx²−y² − (dxz + dyz)/2 − dz² is +0.01, with z along the axis of Vzz. These counts move charge from anions to cations, so they compare only between sites with like neighbours, and to about 0.03 electron. A positive imbalance makes Vzz more positive, but uneven p orbitals, which aren't counted, often outweigh it.", "The gradient at Ni1 and Ni2 is less sure than the known error says. In our repeats of gradients over 0.3 × 10²¹ V/m² that passed our other checks, our DFT code's and VASP's sizes differed by over a quarter at 17 of 48 sites of Ni and 12 of 44 of Ir, against 4% of all others.", "At Ni1, Ni2 and Zn, a coarser mesh of k-points may change the gradient by up to a quarter, or by 0.04 × 10²¹ V/m² where it is small.", "Where the asymmetry is near 1, Vzz's sign and axis say little."]}, "run_times": {"this_property": ["Our DFT code, r²SCAN single point with electric field gradients, 2 runs (12 atoms): 92 s (700 k-points) and 2.5 min (1,512 k-points) on 16 vCPUs (Intel Xeon).", "Our DFT code, r²SCAN single point (12 atoms, 700 k-points): 1.8 min on 16 vCPUs (Intel Xeon).", "Together these used 94 vCPU-minutes."]}}